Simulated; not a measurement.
{"material": "amorphous Ta₅₁Si₂₆Ti₂₃ oxide", "family": "optical oxide films and glasses", "design": {"base": "Ta", "second": "Si", "second_percent": 26, "third": "Ti", "third_percent": 23, "fourth": null, "fourth_percent": 0}, "nominal_atomic_percent": {"O": 69.28, "Si": 7.99, "Ta": 15.67, "Ti": 7.07}, "method": "One cell of this glass, which learned potentials quenched from the melt and DFT then relaxed. One cell's values scatter about the glass's. Springs kept the hot anions from pairing. So fast a quench leaves more disorder than a real glass has, and the composition may really crystallise or unmix. VASP then calculated the cells in r²SCAN+rVV10 at one k-point, without spin. A cell counts as relaxed if no force is over 0.15 eV/Å. A learned potential proposes how the ions follow a strain or a field, and directions in which it slides are pinned. That can leave one cell's modulus a fifth too high. The moduli are Voigt's averages, an upper bound. Neighbours are counted within 1.32 times the cation's usual distance to its three nearest anions, and their means are over the cations. The mean bond length averages each kind of bond's median. The formation energy is from the elements' crystals and molecules, whose runs had their own cutoff and k-meshes, with no correction. The electrons' responses are plain r²SCAN's. The spectrum is of independent electrons on a finer mesh, with the empty bands raised by HSE06's shift. Tauc's line is fitted where α is 30,000 to 200,000 per cm, and no gap is given where it ends well below the cells' lowest transitions. The index is at 633 nm, from ε∞ in a finite field, with that spectrum's dispersion.", "check_against_measurements": {"summary": "Against measurements on dense films and bulk glasses of oxides and oxynitrides, this method's mean error, and its root-mean-square error in a change, were: density 1% low and 5% (45 cases); Young's modulus 18% low and 21% (29 cases); index 1% high and 3% (34 cases); dielectric constant κ 3% low and 37% (76 cases); Tauc gap 13% low and 23% (31 cases, and 1 with no value). Over amorphous materials of all sorts, they were 1% high and 2% for 50 bond lengths, and 1% high and 13% for 53 coordination numbers. No formation energy or thermal conductivity was compared.", "properties": {"density": {"bar": "met", "least_change_taken_as_resolved": "12%"}, "Young's modulus": {"bar": "missed, with an error in a change of 21% (23% among films), against a bar of 11% and 64% for predicting no change", "least_change_taken_as_resolved": "26%"}, "refractive index": {"bar": "missed, with an error in a change of 4.1% among films, against a bar of 3.5% and 19% for predicting no change", "least_change_taken_as_resolved": "7%"}, "dielectric constant κ": {"bar": "missed, with an error in a change of 37% (45% among films), against a bar of 15% and 90% for predicting no change", "least_change_taken_as_resolved": "57%"}, "Tauc gap": {"bar": "missed, with an error in a change of 23%, against a bar of 9% and 39% for predicting no change", "least_change_taken_as_resolved": "26%"}, "mean bond length": {"bar": "missed, with an error in a change of 2.7% among films, against a bar of 2% and 22% for predicting no change", "least_change_taken_as_resolved": "4%"}, "mean coordination number": {"bar": "missed, with an error in a change of 13% (15% among films), against a bar of 10% and 69% for predicting no change", "least_change_taken_as_resolved": "17%"}}}, "atoms_in_the_cell": {"O": 70, "Si": 8, "Ta": 16, "Ti": 7}, "density_g_per_cm3": 5.705, "youngs_modulus_gpa": 94.209, "mean_coordination": 5.032, "mean_bond_length_angstrom": 1.863, "formation_energy_ev_per_atom": -3.068, "static_dielectric_constant": 14.244, "refractive_index": 2.021, "tauc_gap_ev": 4.51, "bulk_modulus_gpa": 64.665, "shear_modulus_gpa": 37.468, "electronic_dielectric_constant": 3.922, "hse06_gap_between_levels_at_gamma_ev": 4.337, "failures": [], "structure_from_the_learned_potential": {"cubic_cell_side_angstrom": 11.034, "positions_angstrom": {"O": [[2.063, 5.183, 0.937], [2.689, 1.412, 5.848], [0.806, 8.682, 10.113], [9.389, 6.012, 4.72], [8.416, 5.58, 7.488], [6.726, 1.141, 4.008], [10.964, 5.462, 7.633], [10.877, 3.757, 5.313], [1.782, 6.59, 4.03], [4.829, 9.996, 0.482], [4.514, 0.273, 8.22], [1.039, 2.644, 7.658], [0.454, 1.499, 4.891], [0.429, 2.874, 1.508], [9.378, 3.352, 0.403], [2.629, 0.348, 3.232], [1.363, 10.478, 8.222], [4.914, 9.204, 6.879], [6.727, 10.104, 5.219], [7.477, 0.13, 7.639], [10.732, 10.643, 1.81], [4.029, 5.522, 3.054], [5.079, 10.286, 3.07], [0.754, 8.068, 2.192], [10.377, 6.14, 10.755], [2.547, 9.375, 5.396], [2.625, 5.53, 9.255], [3.377, 9.119, 9.203], [6.645, 7.997, 1.092], [5.89, 9.185, 9.3], [2.16, 4.602, 6.571], [3.92, 2.877, 7.866], [8.309, 8.025, 6.299], [2.214, 3.658, 3.887], [5.236, 1.967, 9.996], [10.214, 7.842, 8.135], [7.761, 9.961, 2.773], [5.853, 2.048, 6.44], [9.517, 8.454, 0.813], [3.707, 7.423, 0.524], [8.762, 0.788, 0.128], [7.916, 2.303, 9.4], [10.099, 0.978, 8.298], [9.559, 8.468, 3.479], [8.895, 3.784, 3.485], [6.798, 2.839, 0.797], [7.922, 7.234, 9.61], [0.342, 0.882, 10.646], [4.673, 4.247, 5.609], [0.709, 3.835, 9.96], [2.305, 10.153, 1.013], [0.238, 10.081, 4.392], [6.104, 6.897, 7.349], [1.834, 7.878, 7.615], [4.503, 4.104, 0.294], [9.048, 9.722, 9.623], [3.788, 6.79, 5.634], [9.557, 1.351, 2.915], [5.301, 6.426, 9.938], [0.181, 7.427, 5.526], [7.519, 4.738, 10.194], [6.038, 4.251, 7.916], [6.779, 5.14, 4.207], [0.142, 5.414, 2.523], [5.976, 7.517, 4.505], [8.473, 6.316, 2.438], [8.423, 2.557, 5.994], [9.086, 0.381, 5.065], [4.403, 1.693, 1.401], [2.685, 1.491, 9.635]], "Si": [[7.905, 3.273, 10.691], [6.55, 10.612, 3.644], [1.782, 8.973, 8.79], [5.247, 2.674, 0.404], [8.282, 5.27, 3.707], [4.668, 9.723, 8.359], [4.102, 1.656, 8.905], [5.118, 3.416, 6.895]], "Ta": [[7.298, 0.997, 5.921], [9.698, 2.443, 4.61], [10.915, 6.987, 3.593], [10.229, 1.458, 1.103], [6.419, 8.261, 6.096], [6.932, 5.729, 8.651], [3.869, 10.969, 1.768], [8.581, 0.479, 9.172], [1.853, 0.006, 4.839], [9.59, 7.882, 9.917], [5.335, 8.249, 10.883], [0.94, 1.159, 8.904], [9.717, 6.732, 6.684], [0.081, 4.565, 0.501], [1.64, 3.068, 5.604], [3.612, 5.676, 10.771]], "Ti": [[1.286, 4.564, 8.211], [2.243, 5.172, 2.909], [9.732, 10.44, 3.6], [2.25, 7.605, 5.822], [0.717, 9.324, 0.959], [5.023, 5.742, 4.571], [8.271, 8.132, 2.052]]}}, "structure_relaxed_by_dft": {"cubic_cell_side_angstrom": 11.002, "positions_angstrom": {"O": [[2.061, 5.145, 0.919], [2.706, 1.406, 5.832], [0.811, 8.649, 10.078], [9.373, 5.996, 4.684], [8.365, 5.565, 7.452], [6.688, 1.147, 3.987], [10.906, 5.437, 7.627], [10.861, 3.77, 5.295], [1.829, 6.569, 3.999], [4.82, 10.029, 0.465], [4.48, 0.292, 8.188], [1.054, 2.647, 7.615], [0.459, 1.489, 4.911], [0.445, 2.852, 1.512], [9.367, 3.339, 0.409], [2.592, 0.315, 3.239], [1.368, 10.459, 8.19], [4.873, 9.168, 6.846], [6.681, 10.081, 5.211], [7.445, 0.116, 7.615], [10.671, 10.587, 1.809], [4.068, 5.489, 3.015], [5.045, 10.227, 3.066], [0.79, 8.059, 2.178], [10.367, 6.115, 10.695], [2.546, 9.306, 5.384], [2.615, 5.529, 9.218], [3.387, 9.099, 9.197], [6.602, 8.012, 1.087], [5.902, 9.197, 9.256], [2.137, 4.64, 6.534], [3.875, 2.887, 7.868], [8.269, 7.996, 6.243], [2.226, 3.637, 3.853], [5.215, 1.96, 9.991], [10.178, 7.836, 8.084], [7.745, 9.923, 2.792], [5.812, 2.05, 6.43], [9.47, 8.393, 0.812], [3.687, 7.418, 0.531], [8.702, 0.782, 0.144], [7.904, 2.308, 9.363], [10.063, 0.992, 8.264], [9.529, 8.411, 3.459], [8.884, 3.759, 3.451], [6.795, 2.834, 0.814], [7.893, 7.234, 9.585], [0.327, 0.838, 10.63], [4.614, 4.232, 5.597], [0.703, 3.767, 9.916], [2.301, 10.153, 0.98], [0.231, 10.022, 4.401], [6.072, 6.858, 7.286], [1.847, 7.842, 7.61], [4.514, 4.116, 0.297], [9.074, 9.701, 9.599], [3.836, 6.785, 5.605], [9.552, 1.33, 2.934], [5.279, 6.44, 9.883], [0.213, 7.372, 5.513], [7.501, 4.741, 10.179], [5.992, 4.246, 7.914], [6.778, 5.074, 4.258], [0.138, 5.419, 2.494], [5.992, 7.483, 4.414], [8.36, 6.266, 2.411], [8.386, 2.57, 5.98], [9.045, 0.378, 5.068], [4.398, 1.731, 1.458], [2.659, 1.487, 9.652]], "Si": [[7.888, 3.269, 10.665], [6.513, 10.58, 3.634], [1.79, 8.955, 8.769], [5.241, 2.679, 0.431], [8.261, 5.238, 3.697], [4.663, 9.713, 8.322], [4.07, 1.658, 8.906], [5.076, 3.413, 6.889]], "Ta": [[7.26, 1.002, 5.903], [9.676, 2.441, 4.611], [10.92, 6.978, 3.583], [10.186, 1.451, 1.104], [6.377, 8.224, 6.037], [6.891, 5.731, 8.64], [3.848, 10.965, 1.777], [8.54, 0.469, 9.15], [1.846, 10.985, 4.869], [9.584, 7.842, 9.888], [5.297, 8.275, 10.838], [0.921, 1.176, 8.887], [9.676, 6.706, 6.656], [0.098, 4.533, 0.497], [1.653, 3.067, 5.587], [3.612, 5.675, 10.733]], "Ti": [[1.283, 4.561, 8.186], [2.287, 5.151, 2.885], [9.7, 10.396, 3.597], [2.265, 7.543, 5.823], [0.727, 9.314, 0.945], [5.035, 5.711, 4.551], [8.222, 8.078, 2.049]]}}, "run_times": ["melt and quench on the learned potential PET-MAD-S 1.6 (with VASP's single points, to correct its pressure), 6 runs (101 to 104 atoms): 7,341 to 7,981 s each on 4 vCPUs (AMD EPYC).", "r²SCAN+rVV10 relaxation in VASP, 6 runs (101 to 104 atoms): 567 to 2,599 s each on 16 vCPUs (AMD EPYC).", "r²SCAN response to a field in VASP, 4 runs (101 atoms): 1,451 to 2,276 s each on 16 vCPUs (AMD EPYC, Intel Xeon).", "r²SCAN+rVV10 force constants in VASP, 4 runs (101 atoms): 506 to 983 s each on 16 vCPUs (AMD EPYC, Intel Xeon).", "r²SCAN+rVV10 elastic constants in VASP, 6 runs (101 to 104 atoms): 1,017 to 1,828 s each on 16 vCPUs (AMD EPYC).", "HSE06 levels in VASP, 4 runs (101 atoms): 186 to 368 s each on 16 vCPUs (AMD EPYC, Intel Xeon).", "r²SCAN optical spectrum in VASP, 4 runs (101 atoms): 555 to 1,052 s each on 16 vCPUs (AMD EPYC).", "r²SCAN response to a field in VASP (again, by damped steps, as the Born charges had missed their sum rule) (101 atoms): 2,958 s on 16 vCPUs (AMD EPYC)."]}